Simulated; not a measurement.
{"formula": "BaRu2B2", "space_group": "I4/mmm", "property": "optical response and colour of a metal", "method": {"name": "r²SCAN", "program": "dft", "known_error": "In our tests on 21 metals, its reflectance near 633 nm missed the measured one by 4 percentage points in the median, but by 19 to 28 in copper, TiN and AuAl₂, and in an earlier test by 38 in VN."}, "notes": ["The spectrum is that of independent particles, without local fields or spin–orbit coupling. The free electrons' damping isn't calculated, but taken as 0.1 eV. The transitions between bands are smeared by 0.1 eV, and their lifetimes, which would smooth peaks and dips, are left out.", "A reflectance is a flat surface's at normal incidence, and the colour is that of its mirror reflection in daylight. They and ε are means over polarisations. The film is free-standing and has that mean ε, and the sunlight is AM1.5G. The sphere is far smaller than the wavelength, and a value for a range is a mean over photon energy.", "The lowest plasmon is taken as the first energy at which ε₁ rises through zero with an ε₂ under 2, or under 5 if that zero is sharp. The strongest peak of energy loss can lie far higher. Over 8 eV ε₁ often grazes zero, so the plasmon can be many eV wide, and another zero could have counted. Its energy hasn't been tested against measurement."], "values": {"unscreened_plasma_energy_of_free_electrons_eV": 2.29, "least_unscreened_plasma_energy_over_polarisations_eV": 0.74, "polarisation_of_plasmon_and_onset": "across c", "lowest_plasmon_eV": 12.57, "interband_onset_eV": null, "reflectance_percent": {"450 nm": 36, "550 nm": 38, "633 nm": 38, "650 nm": 38}, "permittivity_at_633_nm": {"ε1": 9.5, "ε2": 11}, "interband_ε2": {"0.5 eV": 25, "0.75 eV": 11, "1 eV": 7.1, "1.25 eV": 7.6, "1.5 eV": 8.5, "2 eV": 11, "3 eV": 8.5, "5 eV": 8.1}, "colour_CIELAB": {"L*": 68, "a*": 2, "b*": 3, "C*": 4}, "sunlight_absorbed_by_an_opaque_piece_percent": 61, "daylight_through_a_10_nm_film_percent": 38, "width_of_hyperbolic_range_eV": 0.0, "absorption_of_a_small_sphere_in_water_um2_per_um3": {"400 to 700 nm": 14, "700 to 1350 nm": 6.3}, "mean_interband_ε2_from_800_to_2500_nm": 11}, "structure": {"cell": {"a": 4.039, "c": 11.083}, "sites": [["Ba", "2a", 0, 0, 0], ["Ru", "4d", 0, 0.5, 0.25], ["B", "4e", 0, 0, 0.3001]], "relaxed_in": "r²SCAN", "starting_structure": "a calculated one, made by putting other elements into a structure from the Materials Project or the Crystallography Open Database and relaxing it with the learned potential PET-OMat"}, "ground_state": {"method": "r²SCAN", "program": "dft", "energy_above_hull_meV_per_atom": 0, "magnetic_order": "none"}, "notes_on_the_results": {"notes": ["The free electrons' plasma energy is 2.29 eV (2.8 across c and 0.7 along c). The plasmon is given for light polarised across c, where the crystal conducts best. That polarisation's ε₁ first rises through zero at 1.02 eV, but with an ε₂ of 10 that is too damped to count as a plasmon. The lowest zero that is sharp, or has little loss, is the plasmon at 12.57 eV.", "Up to 8 eV, the mean ε₂ of the transitions between bands has local peaks of 12 at 2.1 eV and 9.8 at 5.2 eV. For light polarised across c, the ε₂ of the transitions between bands is already over 1 at 0.3 eV, the lowest energy that is looked at, so no onset is given. A clear window, in which it stays under 1 just above the plasmon, is looked for only where the plasmon lies under 5 eV.", "At 633 nm, depending on the polarisation, it reflects 37% across c and 42% along c, a contrast of 5 points.", "The absorption of a small sphere of it in water has no strong, clear peak between 0.5 and 5 eV, but rises to 32 μm² per μm³ by 5 eV. The sphere's plasmon needs ε₁ near −3.5 and a small ε₂.", "From 5.51 eV to 6.63 eV, ε₁ is negative for one polarisation and positive for another, and that is the widest of several such stretches. But to count as hyperbolic it has to be larger in size than ε₂ in both, and no such range is 0.05 eV wide. Within that stretch it comes nearest at 5.68 eV, where ε is −2.1 + 8.9i across c and 2.8 + 4.5i along c."]}, "run_times": {"this_property": ["r²SCAN single point with independent-particle optics (5 atoms, 800 k-points, 43 empty bands): 6.7 min on 4 vCPUs (AMD EPYC)."]}}